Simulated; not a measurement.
{"title": "Selective deposition: Ru(tmm)(CO)₃ [tricarbonyl(trimethylenemethane)ruthenium] on a layer of the inhibitor PhCOOH [benzoic acid] on bare Ru(0001)", "layer": {"each_molecule_binds_by": "PhCOOH → C₇H₅O₂* + ½ H₂", "molecules_in_the_full_cell": 3, "molecules_per_nm2": 1.9, "note": "The layer is taken as given here, whether or not it would form and last at a process's temperature."}, "notation": "A star marks what is bound to the surface, and an inhibitor's group is written as its formula in square brackets.", "series": [{"series": "Selective deposition: Ru(tmm)(CO)₃ [tricarbonyl(trimethylenemethane)ruthenium] on a layer of PhCOOH [benzoic acid] on each surface", "what_changes": "the surface"}, {"series": "Selective deposition: each precursor on a layer of PhCOOH [benzoic acid] on bare Ru(0001)", "what_changes": "the precursor"}, {"series": "Selective deposition: Ru(tmm)(CO)₃ [tricarbonyl(trimethylenemethane)ruthenium] on a layer of each inhibitor on bare Ru(0001)", "what_changes": "the inhibitor"}], "method": {"slab": "The slab was cut from the bulk crystal, with 4 atomic layers. The lowest 2 are held at the bulk's places. Its pattern was then repeated in a wider cell. Learned potentials proposed the layer's packing. For this record DFT relaxed all but the 50 held atoms of the slab's 142 (Ru₁₀₀C₂₁H₁₅O₆), in a periodic cell of 13.49 by 13.49 Å at 120° (1.57 nm²) that is 27.5 Å high. Those atoms and that height are the full layer's.", "dft": "Plane-wave PAW DFT, with a cutoff of 540 eV (around which the plane waves fade out), a 2×2 mesh of k-points shifted from Γ by 0.5 and 0.5 of a step, Gaussian smearing of 0.2 eV and a dipole correction. Each gas is one molecule in a box, at the same cutoff. Structures were converged on r²SCAN+rVV10's own forces, to 0.05 eV/Å, or at worst 0.1, unless a doubt says otherwise, by our optimiser, in which a learned potential only chooses the next point. Each energy is then a single point with a search for lower electronic states, magnetic ones included. The values in optB88-vdW and rev-vdW-DF2 are such single points on r²SCAN+rVV10's structures, and not those methods' own minima or saddles.", "search": "The structures were proposed by the potential PET-MAD (PET-MAD-S 1.6, learned from r²SCAN without spin), with D3(BJ) added. For binding, the whole precursor was dropped on the layer from up to 32 starts, and the lowest were briefly annealed with the layer. A reaction's own start counts as bound too, unless the potential's way in to it has a hump that would hinder it. A lower start behind such a hump is noted, or listed as a reaction if it binds by over 1.8 eV. Each search's energies count from the lowest, in DFT, of a few forms of the layer alone, among them any lower one that it had itself made. These reactions were searched, unless a note says otherwise: up to three sorts with the face itself, at the roomiest places that the layer leaves, and the likeliest of a few sorts of attack on the inhibitor. For each, the precursor was lowered into the layer from up to 32 starts, held with its bonds half made, and annealed. The lowest structures were climbed to saddles, or scanned along those bonds. Where the top was low, the precursor was also drawn back out by stages, to look for a higher point on its way in. DFT then converged the best path's top and its products, but didn't follow the path between them. A saddle has a negative curvature in DFT along the reacting bonds, and may have soft unstable motions besides. Where none was reached, the top is a structure that springs held, without the springs' energy, which can lie above or below the true saddle. Where the way in has a top too, the values are for the one whose free energy at 500 K is estimated to be higher, and each rate takes whichever is higher by its own method and temperature. A second learned potential also annealed some of the best structures, and its structure is used where DFT found that clearly lower. A lower pose or path, or another reaction altogether, may exist.", "states": "All of these are r²SCAN+rVV10's, unless a key names another method. An atom's number is its place in the cell, and a bonded neighbour is any atom within about 1.3 times the sum of the covalent radii, which at a saddle can be a mere contact. Energies count from the surface before the step, with any arriving gas far away. Atoms' moments are Hirshfeld's. The dipole is the whole cell's, and is positive where its positive end is on top. The room above a site is the mean distance to the inhibitors' nearest heavy atom from points 1.5, 3 and 4.5 Å above it, each counted up to 6 Å. Positions are those of the precursor and the atoms that hold it, with the vacuum along +z.", "rates": "Rates are by transition-state theory, from each named method's energies on r²SCAN+rVV10's structures, with a value for each temperature. The spread is the range of the methods' logarithms. rev-vdW-DF2 and optB88-vdW are close kin, so their agreement shows little. Gases are ideal, with their translation, rigid rotation, symmetry number and spin. Estimated vibrations come from a rule of ours, which turns a gas's rigid motions into soft vibrations and is fitted to calculated ones, so their prefactors are only typical ones. On 919 calculated states, most of them outside that fit, it misses the free energy's thermal part by 12% on average (about 13-fold in a rate at 280 °C), and by far more with bulky ligands, so it's shifted to match a like calculated state where there is one. For a bulky precursor that is bonded or reacting on an insulator's layer, that shift instead comes from fits of ours to how tightly its structure is held, made on about 4,000 calculated states. With each face left out in turn, they miss those states' thermal part by 5% on average (about threefold in a rate at 250 °C). They're less sure in the most crowded states, and at a top that is no saddle. On a conductor's layer the same fits are used, and are less sure, since they were made on insulators. They're corrected there by half of their mean miss on the clean face, for that precursor or else for others. Every site is taken to cover 0.2 nm², to match the calculated one, to ignore its neighbours and to trap each molecule that strikes it while it's empty. Desorption follows from that by detailed balance. “At once” marks a constant over kT/h, about 10¹³ s⁻¹, where this theory fails and no spread is given. A reaction's rate is how fast an unreacted site is converted for good, if that were its only reaction. A product can fall back until its by-product leaves, or until a further step uses it up, which is assumed to take a second. Only the time that a site spends unreacted is counted, so a rate can exceed that step's. An H atom that splits off an arriving molecule on a metal is assumed not to return. The rate includes the wait for a molecule, so it can't exceed the collisions, and methods that all reach that limit may still differ on the barrier. Tunnelling, other conformers and a weakly bound molecule's free gliding are left out, so the spread isn't the whole error. These are single steps on an ideal face, and not rates of growth."}, "known_errors": ["This method's transition states missed our check against measurements: r²SCAN+rVV10 put 18 of 19, mostly of small molecules on silicon and metals, lower against the gas than experiments do, and was off by 0.38 eV on average (76% of their mean size, or 3.7 decades in a rate at 250 °C), and rev-vdW-DF2 by 0.30 eV (59%). A second check judged r²SCAN+rVV10's mean errors by pass marks that we fixed beforehand. Its measurements are mostly of small molecules, and its desorptions mostly of weakly bound ones, near 200 K. The 55 free-energy barriers to desorption from metals were 22% off, mostly too high, which passes, but is no better than guessing one value for all (rev-vdW-DF2 was 30% off, mostly too low, and misses). Without Au and Ag r²SCAN+rVV10's error is 32%, which would miss. The 31 on bare oxides and graphite were 18% off, which passes (rev-vdW-DF2 was 29% off, and misses). The 20 prefactors of desorption were 1.5 decades off, mostly too high, which only just passes, but is no better than guessing one value for all. The 16 free-energy barriers to a first reaction on metals were 26% off, mostly too low, which misses (rev-vdW-DF2 was 26% off, mostly too low, and misses). The 14 free-energy barriers to a layer's decomposition on metals were 51% off, mostly too high, which misses, and is no better than guessing one value for all (rev-vdW-DF2 was 50% off, and misses). The worst was four times too high, in a perfect layer that left its fragments no free site, and 3 more layers gave no value. The 10 chances that a precursor reacts at a collision were 4.2 decades off, too high in 8, which misses, and is no better than guessing one value for all (rev-vdW-DF2 was 4.0 decades off, too high in 8, and misses). About half of those references are our estimates from the dose that saturates a face, whereas the calculation is for its best site. The 12 chances that H₂ or CH₄ reacts at a collision with a metal were 1.6 decades off, too high in 12, which passes (rev-vdW-DF2 was 1.0 decades off, too high in 10, and passes). The 43 full layers' densities were 27% off, which misses. On metals the outcome was right for 42 of 43 molecules that react on heating, and 18 of 27 that leave whole, which misses. Another 5 of its slowest cases hadn't ended. No rate was checked for a precursor of Mo, Ru or Hf, on a native oxide, or for any precursor on a layer.", "The layer is one packing in a small periodic cell, on an ideal slab, and a missing molecule repeats in every cell. A real layer has a range of gaps, and boundaries and dirt, and can spread aside to make room. A co-reactant can also change it, as by hydrolysing a silane's remaining ligands. So these numbers don't say whether a real film grows. No barrier in a layer has been checked against a measurement.", "Forty cases on layers were searched again, from another seed and with twice the effort. In r²SCAN+rVV10, 76 bound states moved by 0.06 eV on average (5% of the binding), and three were lower by 0.2 to 0.9 eV. 126 reactions' tops moved by 0.15 eV (13% of their mean distance from the gas's level): 12 were lower by 0.2 to 1.3 eV, and 14 higher by 0.2 to 1.0. So the fastest rate at 250 °C moved over a hundredfold on 17 of 75 faces. Both searches share their potentials and their rules for sites, and can miss the same path.", "Outside the rates, energies are electronic ones, extrapolated to no smearing, with no zero-point, thermal or entropy terms and no spin–orbit coupling. They hold for this slab and coverage, and the slab's size wasn't varied for this case.", "These are calculated steps on ideal slabs, and no forecast of whether or where a film grows, even where the methods agree. A rule that we built on such steps called 22 of 50 published cases of selective deposition rightly (44%), where always saying “no selectivity” gets 25."], "on_the_full_layer": {"the_layer_alone": {"room_above_the_roomiest_site_Å": 3.3, "work_function_eV": 4.11, "dipole_e_Å": 0.86}, "binding": {"value": {"quantity": "adsorption energy of the whole precursor, which is negative where it binds", "eV": {"r²SCAN+rVV10": -0.66, "optB88-vdW": -0.73, "rev-vdW-DF2": -0.53}, "agreement": "The slab's 3 methods with dispersion agree on the sign, and span 0.20 eV, or 30% of r²SCAN+rVV10's value."}, "held_by": "no bond or hydrogen bond, going by distances", "shortest_distances_Å": {"its C to an inhibitor's H": 2.48}, "height_of_its_Ru_above_the_undisturbed_layer's_highest_heavy_atom_Å": 3.7, "bader_charge_of_the_bound_molecule_e": -0.01}, "reactions": [{"sort": "scission of its Ru–CO bond", "equation": "Ru(tmm)(CO)₃ → Ru(tmm)(CO)₂* + CO*"}, {"sort": "scission of one of its C–H bonds", "equation": "Ru(tmm)(CO)₃ → C₇H₅O₃Ru* + H*, by C–H scission", "outcome": "DFT converged a saddle, which in the learned potential leads from the whole precursor to the products.", "doubts": ["Some of these results are doubtful; see the notes after them."], "values": [{"quantity": "energy of the saddle, from the layer and the gas apart", "eV": {"r²SCAN+rVV10": 1.25, "optB88-vdW": 1.36, "rev-vdW-DF2": 1.43}, "agreement": "The slab's 3 methods with dispersion agree on the sign, and span 0.18 eV, or 14% of r²SCAN+rVV10's value."}, {"quantity": "barrier, from the bound precursor to the saddle", "eV": {"r²SCAN+rVV10": 1.91, "optB88-vdW": 2.08, "rev-vdW-DF2": 1.96}, "agreement": "The slab's 3 methods with dispersion span 0.17 eV, or 9% of r²SCAN+rVV10's value."}, {"quantity": "that top less the same reaction's on the clean face, each from its own reactants apart, in its own cell and at its own best site, which needn't be the same one", "eV": {"r²SCAN+rVV10": 5.16, "optB88-vdW": 4.25, "rev-vdW-DF2": 4.7}, "agreement": "The slab's 3 methods with dispersion agree on the sign, and span 0.91 eV, or 18% of r²SCAN+rVV10's value."}, {"quantity": "reaction energy with all the products on the surface, from the layer and the gas apart", "eV": {"r²SCAN+rVV10": 0.88, "optB88-vdW": 1.08, "rev-vdW-DF2": 1.14}, "agreement": "The slab's 3 methods with dispersion agree on the sign, and span 0.26 eV, or 30% of r²SCAN+rVV10's value."}], "states": [{"state": "the reaction's top", "energy_eV": 1.25, "lengths_Å": {"C144–H148": 1.56, "H148–Ru81": 1.63, "C144–Ru81": 2.11}, "height_of_its_Ru_above_the_undisturbed_layer's_highest_heavy_atom_Å": 2.5, "bonded_neighbours_Å": {"Ru81": "H148 1.63, C144 2.11, 9 Ru at 2.60 to 2.74", "C144": "H149 1.19, C145 1.47, Ru81 2.11, Ru82 2.14, Ru86 2.32", "H148": "Ru81 1.63"}, "bader_charges_e": {"Ru81": 0.16, "C144": -0.35, "H148": -0.01}, "moments_muB": {"cell": 0.42, "Ru81": 0.0, "C144": 0.0, "H148": 0.0}, "work_function_eV": 4.42, "dipole_e_Å": 0.59}, {"state": "the products on the surface", "energy_eV": 0.88, "lengths_Å": {"C144–H148": 3.0, "H148–Ru81": 1.76, "C144–Ru81": 2.07}, "height_of_its_Ru_above_the_undisturbed_layer's_highest_heavy_atom_Å": 2.3, "bonded_neighbours_Å": {"Ru81": "H148 1.76, C144 2.07, 9 Ru at 2.58 to 2.79", "C144": "H149 1.21, C145 1.45, Ru81 2.07, Ru82 2.13, Ru86 2.27", "H148": "Ru81 1.76, Ru85 1.86, Ru76 1.86"}, "bader_charges_e": {"Ru81": 0.24, "C144": -0.44, "H148": -0.2}, "work_function_eV": 4.12, "dipole_e_Å": 0.85}], "notes_on_the_results": {"doubts": ["The search moved inhibitors by up to 2.2 Å across the face, and the energies include that. No barrier to those moves was calculated, so the layer may block more than this shows."]}}, {"sort": "an attack at a lone pair of the inhibitor's O", "equation": "[C₇H₅O₂]* + Ru(tmm)(CO)₃ → [C₇H₅O₂]Ru(tmm)(CO)₂* + CO", "outcome": "DFT converged a saddle. On the way in between the inhibitors, the potential found no hump that lay above both its own top of the reaction and a level 1.1 eV under the gas.", "doubts": ["Some of these results are doubtful; see the notes after them."], "values": [{"quantity": "energy of the saddle, from the layer and the gas apart", "eV": {"r²SCAN+rVV10": 1.21, "optB88-vdW": 1.02, "rev-vdW-DF2": 1.32}, "agreement": "The slab's 3 methods with dispersion agree on the sign, and span 0.30 eV, or 25% of r²SCAN+rVV10's value."}, {"quantity": "barrier, from the bound precursor to the saddle", "eV": {"r²SCAN+rVV10": 1.87, "optB88-vdW": 1.75, "rev-vdW-DF2": 1.86}, "agreement": "The slab's 3 methods with dispersion span 0.12 eV, or 6% of r²SCAN+rVV10's value."}, {"quantity": "reaction energy with all the products on the surface, from the layer and the gas apart", "eV": {"r²SCAN+rVV10": 0.69, "optB88-vdW": 0.52, "rev-vdW-DF2": 0.84}, "agreement": "The slab's 3 methods with dispersion agree on the sign, and span 0.32 eV, or 46% of r²SCAN+rVV10's value."}, {"quantity": "reaction energy with its last product in the gas, from the layer and the gas apart", "eV": {"r²SCAN+rVV10": 0.87, "optB88-vdW": 0.74, "rev-vdW-DF2": 1.0}, "agreement": "The slab's 3 methods with dispersion agree on the sign, and span 0.26 eV, or 30% of r²SCAN+rVV10's value."}], "states": [{"state": "the reaction's top", "energy_eV": 1.21, "lengths_Å": {"Ru143–O101": 3.04, "Ru143–C154": 2.94}, "height_of_its_Ru_above_the_undisturbed_layer's_highest_heavy_atom_Å": 2.8, "bonded_neighbours_Å": {"O101": "C102 1.29, Ru80 2.12", "Ru143": "C158 1.87, C156 1.89, C145 2.07, C147 2.12, C146 2.26, C144 2.30", "C154": "O155 1.13"}, "bader_charges_e": {"O101": -1.17, "Ru143": 0.86, "C154": 1.15}, "work_function_eV": 4.27, "dipole_e_Å": 0.72}, {"state": "the products on the surface", "energy_eV": 0.69, "lengths_Å": {"Ru143–O101": 2.34, "Ru143–C154": 5.6}, "height_of_its_Ru_above_the_undisturbed_layer's_highest_heavy_atom_Å": 2.2, "bonded_neighbours_Å": {"O101": "C102 1.31, Ru80 2.17, Ru143 2.34", "Ru143": "C158 1.87, C156 1.89, C145 2.06, C147 2.14, C144 2.27, C146 2.27, O101 2.34", "C154": "O155 1.13"}, "bader_charges_e": {"O101": -1.19, "Ru143": 0.91, "C154": 1.22}, "work_function_eV": 4.5, "dipole_e_Å": 0.52}, {"state": "the surface without what leaves", "energy_eV": 0.87, "lengths_Å": {"Ru143–O101": 2.34}, "height_of_its_Ru_above_the_undisturbed_layer's_highest_heavy_atom_Å": 2.2, "bonded_neighbours_Å": {"O101": "C102 1.31, Ru80 2.17, Ru143 2.34", "Ru143": "C158 1.87, C156 1.89, C145 2.06, C147 2.14, C144 2.27, C146 2.27, O101 2.34"}, "bader_charges_e": {"O101": -1.19, "Ru143": 0.91}, "work_function_eV": 4.51, "dipole_e_Å": 0.51}], "positions_Å": {"the reaction's top": "Ru80 1.34 0.78 12.33; O101 1.62 0.69 14.43; C102 2.72 0.00 14.40; Ru143 1.31 1.44 17.36; C144 3.20 2.17 18.46; C145 2.76 0.84 18.71; C146 2.92 -0.12 17.66; C147 1.48 0.77 19.37; H148 3.01 2.94 19.19; H149 4.05 2.32 17.80; H150 2.52 -1.12 17.80; H151 3.77 -0.02 16.99; H152 1.03 -0.20 19.55; H153 1.24 1.53 20.11; C154 2.44 3.97 16.38; O155 2.62 4.93 16.96; C156 0.08 2.85 17.62; O157 -0.70 3.67 17.83; C158 -0.01 0.18 16.94; O159 -0.77 -0.68 16.91"}, "notes_on_the_results": {"doubts": ["Its saddle wasn't followed down to the reactants and the products."]}}], "rates": {"celsius": [150, 250, 350], "gas_pressure_Pa": 10, "log10_collisions_with_a_site_per_second": [4.2, 4.2, 4.1], "the_whole_molecule": {"vibrations": "estimated", "entropy_of_adsorption_J_per_mol_K_at_250_C_and_1_bar": -184, "desorption": {"log10_prefactor_per_second_at_250_C": 17.6, "arrhenius_activation_energy_eV_at_250_C": {"r²SCAN+rVV10": 0.55, "optB88-vdW": 0.61}, "log10_rate_constant_per_second": {"r²SCAN+rVV10": [11.0, 12.3, "at once"], "rev-vdW-DF2": [12.5, "at once", "at once"], "optB88-vdW": [10.2, 11.6, 12.6], "spread": [2.3, null, null]}}, "log10_share_of_sites_taken_if_it_did_not_react": {"r²SCAN+rVV10": [-6.8, -8.1, -9.0], "rev-vdW-DF2": [-8.3, -9.3, -10.0], "optB88-vdW": [-6.0, -7.5, -8.4], "spread": [2.3, 1.8, 1.6]}}, "reactions": [{"equation": "Ru(tmm)(CO)₃ → Ru(tmm)(CO)₂* + CO*"}, {"equation": "Ru(tmm)(CO)₃ → C₇H₅O₃Ru* + H*, by C–H scission", "note": "By r²SCAN+rVV10 at 150 °C its H could return within a second, so its rate holds only if that H is carried off.", "vibrations": "estimated", "over_its_transition_state_from_the_bound_molecule": {"log10_prefactor_per_second_at_250_C": 11.8, "log10_rate_constant_per_second": {"r²SCAN+rVV10": [-8.2, -4.4, -1.8], "rev-vdW-DF2": [-8.7, -4.8, -2.1], "optB88-vdW": [-10.2, -6.0, -3.1], "spread": [2.0, 1.6, 1.3]}}, "log10_rate_per_site_per_second_if_it_were_the_only_reaction": {"r²SCAN+rVV10": [-15.0, -12.5, -10.7], "rev-vdW-DF2": [-17.0, -14.1, -12.1], "optB88-vdW": [-16.2, -13.5, -11.6], "spread": [2.0, 1.6, 1.4]}}, {"equation": "[C₇H₅O₂]* + Ru(tmm)(CO)₃ → [C₇H₅O₂]Ru(tmm)(CO)₂* + CO, where the inhibitor's group is in square brackets", "vibrations": "estimated", "over_its_transition_state_from_the_bound_molecule": {"log10_prefactor_per_second_at_250_C": 13.0, "arrhenius_activation_energy_eV_at_250_C": {"r²SCAN+rVV10": 1.76, "rev-vdW-DF2": 1.75, "optB88-vdW": 1.64}, "log10_rate_constant_per_second": {"r²SCAN+rVV10": [-8.0, -4.0, -1.3], "rev-vdW-DF2": [-7.9, -3.9, -1.2], "optB88-vdW": [-6.6, -2.9, -0.3], "spread": [1.4, 1.1, 1.0]}}, "log10_reverse_rate_constant_per_second": {"r²SCAN+rVV10": [6.3, 7.4, 8.2], "rev-vdW-DF2": [6.7, 7.7, 8.5], "optB88-vdW": [6.4, 7.6, 8.3], "spread": [0.4, 0.3, 0.3]}, "desorption_of_its_by_product": "at once", "log10_chance_that_a_colliding_molecule_reacts_before_it_leaves": {"r²SCAN+rVV10": [-19.0, -16.3, -14.4], "rev-vdW-DF2": [-20.4, -17.4, -15.3], "optB88-vdW": [-16.8, -14.5, -12.9], "spread": [3.6, 2.9, 2.4]}, "log10_rate_per_site_per_second_if_it_were_the_only_reaction": {"r²SCAN+rVV10": [-14.8, -12.1, -10.2], "rev-vdW-DF2": [-16.2, -13.2, -11.2], "optB88-vdW": [-12.6, -10.3, -8.8], "spread": [3.6, 2.9, 2.4]}}]}}, "on_the_layer_with_one_molecule_missing": {"the_layer_alone": {"room_above_the_roomiest_site_Å": 5.0, "work_function_eV": 4.36, "dipole_e_Å": 0.67}, "binding": {"value": {"quantity": "adsorption energy of the whole precursor, which is negative where it binds", "eV": {"r²SCAN+rVV10": -4.01, "optB88-vdW": -3.2, "rev-vdW-DF2": -3.36}, "agreement": "The slab's 3 methods with dispersion agree on the sign, and span 0.81 eV, or 20% of r²SCAN+rVV10's value."}, "held_by": "bonding of its C to the face's Ru, bonding of its Ru to the face's Ru and bonding of its O to the face's Ru", "shortest_distances_Å": {"its Ru to the face's Ru": 2.69, "its C to the face's Ru": 1.92}, "height_of_its_Ru_above_the_undisturbed_layer's_highest_heavy_atom_Å": 0.1, "bader_charge_of_the_bound_molecule_e": -1.19}, "reactions": [{"sort": "scission of its Ru–CO bond", "equation": "Ru(tmm)(CO)₃ → Ru(tmm)(CO)₂* + CO*"}, {"sort": "the reaction of a pose as DFT relaxed it", "equation": "Ru(tmm)(CO)₃ → its products* (Ru–C parted)", "outcome": "A pose that the learned potential had reached from the gas, with springs keeping the precursor whole, reacted as DFT relaxed it. No barrier before that pose was searched for.", "values": [{"quantity": "reaction energy with all the products on the surface, from the layer and the gas apart", "eV": {"r²SCAN+rVV10": -3.74, "optB88-vdW": -3.1, "rev-vdW-DF2": -3.2}, "agreement": "The slab's 3 methods with dispersion agree on the sign, and span 0.64 eV, or 17% of r²SCAN+rVV10's value."}], "states": [{"state": "the products on the surface", "energy_eV": -3.74, "height_of_its_Ru_above_the_undisturbed_layer's_highest_heavy_atom_Å": 0.0, "bonded_neighbours_Å": {"Ru129": "C144 1.97, C140 2.01, C131 2.09, C132 2.21, C130 2.24, C133 2.25, Ru97 2.62, Ru96 2.69, Ru92 2.97"}, "bader_charges_e": {"Ru129": 0.68}, "work_function_eV": 4.27, "dipole_e_Å": 0.73}]}], "not_searched": ["No further reaction was searched, since in the learned potential the precursor reacts freely with the face itself."], "note_on_the_rates": "The bound precursor hardly leaves at these temperatures, so its metal is taken up however slowly it then reacts.", "rates": {"celsius": [150, 250, 350], "gas_pressure_Pa": 10, "log10_collisions_with_a_site_per_second": [4.2, 4.2, 4.1], "the_whole_molecule": {"vibrations": "estimated", "entropy_of_adsorption_J_per_mol_K_at_250_C_and_1_bar": -213, "desorption": {"log10_prefactor_per_second_at_250_C": 19.1, "arrhenius_activation_energy_eV_at_250_C": {"r²SCAN+rVV10": 3.98, "rev-vdW-DF2": 3.34, "optB88-vdW": 3.18}, "log10_rate_constant_per_second": {"r²SCAN+rVV10": [-28.4, -19.3, -13.1], "rev-vdW-DF2": [-20.7, -13.1, -7.9], "optB88-vdW": [-18.8, -11.6, -6.7], "spread": [9.6, 7.7, 6.4]}}, "log10_share_of_sites_taken_if_it_did_not_react": {"r²SCAN+rVV10": [0.0, 0.0, 0.0], "rev-vdW-DF2": [0.0, 0.0, 0.0], "optB88-vdW": [0.0, 0.0, 0.0], "spread": [0.0, 0.0, 0.0]}}, "reactions": [{"equation": "Ru(tmm)(CO)₃ → Ru(tmm)(CO)₂* + CO*"}, {"equation": "Ru(tmm)(CO)₃ → its products* (Ru–C parted)", "note": "No barrier was found on the path to its product. By r²SCAN+rVV10 at 150 °C its product mostly falls back, so its rate rests on the assumed further step, and would be higher if that is quicker.", "vibrations": "estimated", "log10_rate_per_site_per_second_if_it_were_the_only_reaction": {"r²SCAN+rVV10": [-3.6, -2.9, -2.5], "rev-vdW-DF2": [-2.4, -2.0, -1.7], "optB88-vdW": [-1.6, -1.3, -1.2], "spread": [2.0, 1.6, 1.3]}}]}}, "run_times": ["annealing of the layer with the learned potential PET-MAD and D3(BJ), 2 runs (128 to 142 atoms): 438 to 516 s each on 16 vCPUs (AMD EPYC).", "search for the precursor's poses on the layer with the learned potential PET-MAD and D3(BJ), 2 runs (145 to 159 atoms): 888 to 929 s each on 16 vCPUs (AMD EPYC).", "search for the precursor's reaction in the layer with the learned potential PET-MAD and D3(BJ), 4 runs (145 to 159 atoms): 1,987 to 5,544 s each on 16 vCPUs (AMD EPYC, Intel Xeon).", "r²SCAN+rVV10 relaxation of a molecule in the DFT code, with the learned potential PET-MAD choosing the steps, 2 runs (2 to 17 atoms): 14 to 42 s each on 8 vCPUs (AMD EPYC).", "r²SCAN+rVV10 single point of a molecule in the DFT code, with a search for lower electronic states, 2 runs (2 to 17 atoms): 18 to 45 s each on 8 vCPUs (AMD EPYC).", "r²SCAN+rVV10 relaxation, with the learned potential PET-MAD choosing the steps, 16 runs (128 to 159 atoms): 171 to 1,679 s each on 16 vCPUs (AMD EPYC, Intel Xeon).", "anneals by molecular dynamics, and relaxations with a learned potential, and not DFT, 7 runs (145 to 159 atoms): 181 to 219 s each on one shared H100.", "r²SCAN+rVV10 single point, with a search for lower electronic states, 16 runs (128 to 159 atoms): 1,826 to 6,434 s each on 16 vCPUs (AMD EPYC, Intel Xeon).", "r²SCAN+rVV10 search for a saddle in the DFT code, with the learned potential PET-MAD choosing the steps, 6 runs (145 to 159 atoms): 677 to 2,086 s each on 16 vCPUs (AMD EPYC, Intel Xeon).", "r²SCAN+rVV10 held relaxation, with the learned potential PET-MAD choosing the steps, 2 runs (159 atoms): 1,103 to 1,260 s each on 16 vCPUs (AMD EPYC, Intel Xeon).", "rev-vdW-DF2 single point, with a search for lower electronic states, 14 runs (128 to 159 atoms): 612 to 2,634 s each on 16 vCPUs (AMD EPYC, Intel Xeon).", "optB88-vdW single point, with a search for lower electronic states, 14 runs (128 to 159 atoms): 576 to 4,447 s each on 16 vCPUs (AMD EPYC, Intel Xeon).", "rev-vdW-DF2 single point of a molecule in the DFT code, with a search for lower electronic states, 2 runs (2 to 17 atoms): 12 to 36 s each on 8 vCPUs (AMD EPYC).", "optB88-vdW single point of a molecule in the DFT code, with a search for lower electronic states, 2 runs (2 to 17 atoms): 10 to 38 s each on 8 vCPUs (AMD EPYC).", "rev-vdW-DF2 single point, with a search for lower electronic states (159 atoms): 349 s on 32 vCPUs (AMD EPYC).", "optB88-vdW single point, with a search for lower electronic states (159 atoms): 422 s on 32 vCPUs (AMD EPYC)."]}